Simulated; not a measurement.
{"formula": "Cd3NpO6", "space_group": "R-3", "property": "magnetic ground state among collinear orders", "method": {"name": "r²SCAN+U (U = 1 eV on Np)", "program": "dft", "known_error": "Our tests don't give its error for the magnetic order of a compound of Np or Pu, and it can choose the wrong order, or give one to a crystal that really has none."}, "notes": ["The moments are spins alone, and a site's is that within a sphere whose radius is about 0.4 of its atom's shortest bond.", "A label such as Np1 counts that element's sites, in the structure's order.", "The values with spin–orbit coupling rest on a further run, with no atom moved and the spins started along c. All the others leave it out. A small change in an actinide's spin doesn't show that the coupling matters little.", "The moments on neptunium are the spins alone, without the orbital moment, which opposes the spin and is usually as large or larger. The real moments on neptunium, and their order, may be quite different, or they may vanish.", "With spin–orbit coupling a gap in r²SCAN+U is usually too narrow, so it needn't be nearer the real one than the gap without."], "caution": "Some of these results are doubtful; see the notes after them.", "values": {"magnetic_order": "ferrimagnetic", "kind_of_order_is_decided_in_this_method": false, "net_moment_μB_per_formula_unit": 0.0, "site_moments_μB": {"Np1": 1.07, "Np2": -1.08, "O1": -0.05, "O2": 0.05}, "with_spin_orbit": {"sizes_of_spin_moments_μB": {"Np": 1.0}}, "without_it_on_the_same_k_points": {"sizes_of_spin_moments_μB": {"Np": 1.08}}, "list_of_orders": [{"order": "the ground state's order (spins opposed in all of the Np1–Np2 pairs at 5.58 Å, all at 5.76 Å and none of the Np2–Np2 pairs at 6.60 Å)", "energy_meV_per_magnetic_atom": -0.5}, {"order": "spins opposed in none of the Np1–Np2 pairs at 5.58 Å, 2/3 at 5.76 Å and 2/3 of the Np2–Np2 pairs at 6.60 Å", "energy_meV_per_magnetic_atom": -0.3}, {"order": "spins opposed in half of the Np1–Np2 pairs at 5.58 Å, half at 5.76 Å and none of the Np2–Np2 pairs at 6.60 Å", "energy_meV_per_magnetic_atom": -0.2}, {"order": "parallel spins", "energy_meV_per_magnetic_atom": 0}]}, "structure": {"cell": {"a": 9.445, "c": 11.164}, "sites": [["Cd", "18f", 0.0406, 0.2689, 0.2091], ["Np", "3a", 0, 0, 0], ["Np", "3b", 0, 0, 0.5], ["O", "18f", 0.0224, 0.1845, 0.8872], ["O", "18f", 0.0242, 0.1969, 0.4005]], "relaxed_in": "r²SCAN+U (U = 1 eV on Np)", "starting_structure": "a calculated one from the Alexandria database"}, "ground_state": {"method": "r²SCAN+U", "program": "dft", "energy_above_hull_meV_per_atom": 3}, "notes_on_the_results": {"notes": ["By their coarse meshes of k-points, the list's energies can be several meV off.", "The lowest orders that were compared lie within 1 meV per magnetic atom of each other, so in this method the crystal would order only below about 10 K, if at all, unless other pairs of spins couple more strongly.", "The magnetic order is undecided, since the lowest states are too close to rank with confidence. One of them has a net moment of 0.5 μB per formula unit, and the values are for another. Its opposed Np moments are equal, as in an antiferromagnet, and it counts as ferrimagnetic only because no symmetry relates their sites. Spins are opposed in all of the Np1–Np2 pairs at 5.58 Å and in all at 5.76 Å.", "This is the lowest state found from eight collinear starts. The list's distances and energies, per Np, are from rougher runs with fewer k-points, on the structure relaxed from parallel spins. With the full k-points, and relaxed only where that promised a gain, this state lies 0.5 meV per Np below parallel spins. Relaxing this order promised next to no gain, so its structure is the one to which the parallel start relaxed. In the rougher runs, an opposed order at −0.2 meV per Np has a gap in r²SCAN+U that is 0.09 eV wider than parallel spins'. The list leaves out further states, from −0.2 up.", "The electrons with a U may settle in several states, and this is the lowest that a search found in this cell."]}}